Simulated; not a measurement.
{"formula": "Rb3K(O2)4", "space_group": "I-42m", "property": "Bader charges", "method": {"name": "r²SCAN, with Bader's analysis of the density", "program": "our DFT code", "known_error": "In our tests on over 100 crystals, our DFT code's and VASP's mean charges of an element differed by 0.01 e in the median, and by about 0.3 e at most, in perchlorates, where our DFT code's match a calculation with all the electrons."}, "notes": ["A Bader charge is not an oxidation state: in a salt it's usually smaller, and in an alloy it also counts how the atoms share the space.", "Our own script averages the atoms' charges, and gives any maximum of the density on a bond between two like atoms of a non-metal or metalloid to those atoms.", "The remaining notes are on the crystal's structure and ground state.", "Where the moments lie on non-metals, the gap in r²SCAN can be far narrower than a hybrid functional's.", "r²SCAN can choose the wrong magnetic order, or give one to a crystal that really has none."], "values": {"mean_charges_e": {"Rb": 0.89, "K": 0.89, "O": -0.44}, "mean_basin_volumes_Å3": {"Rb": 27.6, "K": 21.1, "O": 17.8}}, "structure": {"cell": {"a": 7.634, "c": 8.499}, "sites": [["Rb", "2a", 0, 0, 0], ["Rb", "4d", 0, 0.5, 0.25], ["K", "2b", 0, 0, 0.5], ["O", "8i", 0.1698, 0.1698, 0.261], ["O", "8i", 0.2413, 0.2413, 0.3892]], "relaxed_in": "r²SCAN", "starting_structure": "a calculated one from the Alexandria database"}, "ground_state": {"method": "r²SCAN", "program": "our DFT code", "energy_above_hull_meV_per_atom": 50, "magnetic_order": "antiferromagnetic"}, "run_times": {"this_property": ["Our DFT code, r²SCAN single point with Bader charges (12 atoms, 192 k-points, spin-polarised): 44 s on 16 vCPUs (Intel Xeon)."]}}